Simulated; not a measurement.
{"material": "amorphous SiO₂/largely crystalline HfO₂ with an oxide layer of Ti, at 10.9×10¹⁴ cations/cm²", "family": "thinner and thicker dipole layers between amorphous silica and largely crystalline hafnia", "design": {"dopant": "Ti", "codopant": null, "share": 50, "cations": 12}, "added_cations_1e14_per_cm2": {"Ti": 10.88}, "method": "Learned potentials made this structure. NEP89 quenched the two films, and PET-MAD relaxed them, and then, with every mass set to 25 u, melted the middle of the stack at 5000 K, held it at 3200 K for 4.5 ps, cooled it to 1400 K in 9 ps and then to 100 K, and relaxed it. r²SCAN at 500 eV (PAW, Γ point, dipole correction) then relaxed it for up to 12 steps, towards 0.12 eV/Å. Atoms tagged 0 stayed where the potentials put them, and those tagged 2 moved as one body. The undoped stacks' and crystalline oxides' values were calculated beforehand in the DFT code, with the same PAW files. A threshold shift is the vacuum step of a blank, which is the same stack with a layer of HfO₂, less this stack's. The blank's layer has as many cations as this one. What HSE06 adds to the blank is taken from a blank with eight. No cell was tested for whether bonds still join the silica to the hafnia.", "check_against_measurements": "At this dose the method failed its check. With La, Al and Y, mean shifts from the blank were 0.37 V off, where predicting no shift gives 0.29, though the three came out in the measured order. From the stack with no layer, which wasn't the check's zero, they were 0.20 V off. The measured values were interpolated or scaled from other doses, and the other elements and quantities are unchecked at this one. Measured with Ti alone, in other stacks: about +0.25 V for 1 nm of its oxide (Maeng et al., Applied Physics Letters 96, 082905, 2010).", "limits": "There is no silicon channel, gate metal or fixed charge, and the layer was put at the interface by hand. The potentials have no explicit long-range electrostatics. PET-MAD's energies favour large dipoles more than r²SCAN's do, so it probably exaggerates differences between layers. The slab's free faces can set its gap. The melt's height is fixed by an assumed volume for each oxide, which the added thickness mostly repeats.", "note": "This is one small glass. Its step scatters from glass to glass by 0.6 to 1.2 V, depending on the layer, so only the mean of many is a prediction. A state's shares are as the DFT code divides it among the atoms, and another division would give other shares.", "zero_of_the_shifts": "The blank only adds HfO₂ to HfO₂, which should shift nothing, yet its vacuum step lies 0.41 ± 0.05 V from that of the stack with no layer, for an unknown cause. So the zero of these shifts is unsure by about that much, and those from the blank were mostly more negative than the measured ones. This layer's mean shift is negative from the blank and positive from the stack with no layer, so the calculation doesn't show which way it moves a threshold.", "threshold_shift_of_all_cells_V": {"mean": -0.198, "standard_error": 0.073, "cells": 126, "mean_from_the_stack_with_no_layer": 0.211}, "r2SCAN": {"vacuum_step_hafnia_less_silica_eV": -0.16, "slab_gap_eV": 2.519, "highest_filled_state_shares": {"O": 0.94, "Si": 0.0, "Hf": 0.05, "Ti": 0.01}, "lowest_empty_state_shares": {"O": 0.19, "Si": 0.01, "Hf": 0.0, "Ti": 0.8}, "threshold_shift_V": -1.249, "largest_force_left_eV_per_angstrom": 0.046, "dopants": {"Ti": {"effective_coordination_number": 4.45, "oxygen_bond_angstrom": 1.872, "share_of_its_oxygens_on_Si": 0.42, "share_of_its_oxygens_on_Hf": 0.53}}, "Si_O_Si_bridges": 36, "oxygens_on_one_Si": 24, "O_O_bonds": 0}, "structure_from_the_learned_potentials": {"cell_angstrom": [10.5, 10.5, 30.0], "elements": "O O Si O O O O O O O Si O O O Si Si O O Si Si O O Si Si O O Si O Si Si O Si Si Si Si Si O Si Si O Si O Si O O O O O Si O O O O O O Si O O O O O O O Si O O Si O O O O O Hf O O Hf O O O O O Hf Hf Hf O Hf O O O O Hf O O O Hf O O Hf Hf O O O O O O O Hf O O O Hf Hf Hf O O O O O O O O Hf O O O Hf Hf Hf O Hf O Hf O O Hf O O O O Hf Hf Hf O O Ti Ti O O O O O O Ti O O Ti O O O O O O O O Ti O Ti Ti Ti Ti O O Ti O O Ti O O O Ti", "tags": "010111010010110100001001011111000111000000000101000011110111110111111000211212212211112222212211112211211212211121122121221121121222211211221221111111111111111111111111111111111111", "positions_angstrom": [[8.918, 8.432, 8.313], [4.55, 9.619, 12.345], [9.775, 1.052, 7.079], [7.169, 10.251, 10.536], [9.023, 8.941, 11.207], [5.145, 1.44, 11.111], [4.837, 8.443, 7.911], [2.042, 10.268, 11.775], [6.283, 1.078, 8.527], [0.777, 1.049, 6.492], [5.81, 5.357, 13.827], [5.702, 6.305, 5.482], [8.786, 6.474, 15.992], [5.114, 6.69, 9.948], [7.134, 6.383, 6.355], [9.338, 8.657, 12.809], [3.78, 4.45, 5.228], [2.109, 9.531, 5.367], [1.842, 8.138, 6.208], [5.511, 2.351, 7.881], [3.393, 4.16, 16.452], [2.535, 3.349, 7.181], [4.111, 5.93, 5.878], [8.016, 3.764, 10.356], [6.579, 3.515, 7.658], [7.165, 2.112, 18.915], [0.308, 1.745, 9.84], [1.67, 2.73, 11.921], [6.9, 0.74, 18.068], [8.949, 7.887, 9.87], [4.159, 5.885, 7.502], [8.142, 3.76, 7.38], [2.794, 3.078, 8.75], [4.537, 0.434, 16.086], [1.36, 3.962, 10.951], [8.484, 7.913, 15.357], [8.94, 2.442, 6.78], [2.239, 0.499, 6.065], [9.228, 8.556, 6.722], [8.087, 7.658, 5.953], [5.133, 6.892, 8.345], [8.111, 5.044, 6.355], [3.501, 2.99, 5.917], [4.367, 2.756, 8.95], [4.866, 2.257, 6.407], [0.102, 3.36, 10.086], [2.849, 6.98, 5.559], [6.62, 4.581, 10.434], [3.508, 9.333, 8.24], [3.264, 0.193, 7.346], [6.653, 6.576, 7.897], [2.259, 8.384, 7.777], [7.72, 6.959, 10.385], [7.214, 4.563, 14.121], [1.22, 5.323, 11.834], [3.309, 9.359, 11.321], [0.204, 7.961, 6.265], [2.46, 4.29, 9.784], [7.657, 2.15, 10.463], [5.977, 6.176, 12.4], [2.745, 7.825, 11.311], [0.748, 9.503, 18.733], [8.663, 4.085, 8.891], [6.386, 1.096, 10.141], [3.636, 9.731, 9.783], [10.42, 7.194, 10.098], [6.367, 6.129, 10.836], [1.858, 1.792, 9.259], [7.195, 8.625, 15.942], [9.102, 10.183, 6.47], [2.8, 1.732, 5.134], [9.939, 0.973, 8.699], [10.42, 8.038, 24.439], [2.487, 2.606, 18.822], [4.938, 5.204, 21.289], [6.92, 2.79, 24.441], [3.646, 4.902, 19.193], [1.673, 4.083, 24.813], [3.42, 1.315, 23.052], [1.53, 6.411, 18.574], [10.418, 9.289, 22.855], [3.42, 2.788, 24.439], [3.653, 2.949, 14.94], [7.819, 6.694, 19.73], [8.566, 0.13, 21.264], [2.172, 4.408, 17.956], [8.67, 1.644, 24.866], [3.42, 6.566, 23.054], [6.921, 6.565, 23.053], [8.668, 9.333, 24.813], [8.67, 5.452, 23.341], [5.185, 10.243, 21.212], [10.421, 6.567, 23.05], [1.669, 1.642, 24.864], [5.433, 7.724, 16.458], [3.185, 10.059, 19.0], [9.457, 6.47, 18.586], [0.261, 3.246, 20.919], [3.42, 8.039, 24.441], [5.17, 1.642, 24.865], [1.896, 8.891, 16.692], [8.656, 3.825, 17.145], [10.419, 1.316, 23.053], [0.217, 1.504, 16.932], [0.744, 7.814, 20.601], [5.171, 6.892, 24.865], [1.775, 0.832, 18.178], [6.919, 9.288, 22.857], [10.419, 4.04, 22.859], [8.679, 8.426, 20.346], [4.855, 6.503, 19.553], [9.674, 0.682, 15.438], [6.921, 8.038, 24.44], [0.107, 1.313, 19.596], [9.052, 5.678, 21.054], [5.166, 4.083, 24.814], [8.666, 4.085, 24.815], [0.75, 4.944, 16.443], [6.92, 1.316, 23.054], [8.769, 2.913, 20.538], [8.672, 6.892, 24.866], [5.17, 0.202, 23.34], [1.866, 3.557, 14.32], [1.932, 2.473, 21.389], [3.42, 4.039, 22.856], [3.508, 3.591, 20.802], [6.802, 3.428, 20.707], [1.669, 0.203, 23.338], [3.337, 1.431, 13.331], [5.17, 5.453, 23.341], [5.169, 9.333, 24.814], [8.668, 0.204, 23.34], [6.92, 4.038, 22.858], [9.272, 2.252, 14.325], [10.363, 9.726, 20.576], [1.668, 9.333, 24.812], [3.414, 7.859, 20.253], [0.997, 0.132, 14.455], [3.42, 9.287, 22.856], [10.42, 2.789, 24.441], [9.197, 2.365, 18.449], [1.669, 5.453, 23.341], [1.669, 6.892, 24.866], [10.224, 1.063, 11.224], [8.767, 3.875, 13.593], [7.064, 9.44, 20.799], [8.765, 4.032, 11.769], [10.024, 5.083, 14.022], [3.114, 1.199, 16.385], [9.82, 8.918, 15.572], [4.481, 9.37, 15.764], [5.479, 6.411, 15.006], [2.238, 8.148, 18.58], [0.147, 4.014, 18.925], [1.746, 6.976, 14.717], [1.115, 7.098, 11.469], [5.507, 0.756, 17.324], [0.351, 8.079, 12.841], [9.146, 10.178, 13.324], [6.346, 6.998, 18.134], [5.171, 1.33, 14.838], [6.912, 9.977, 19.051], [6.238, 7.702, 20.619], [6.709, 4.989, 19.562], [8.406, 0.481, 11.716], [5.087, 2.484, 20.747], [1.18, 5.179, 14.661], [3.493, 9.621, 20.814], [9.56, 5.321, 17.155], [5.178, 0.778, 12.864], [8.389, 7.717, 13.706], [1.43, 5.068, 21.085], [1.223, 8.693, 15.138], [1.76, 10.291, 21.257], [4.691, 4.19, 13.796], [1.643, 1.145, 12.851], [3.85, 7.414, 17.811], [7.023, 0.977, 12.842], [8.262, 0.824, 17.106], [0.276, 6.229, 20.122]]}, "structure_after_r2SCAN": {"cell_angstrom": [10.5, 10.5, 30.0], "elements": "O O Si O O O O O O O Si O O O Si Si O O Si Si O O Si Si O O Si O Si Si O Si Si Si Si Si O Si Si O Si O Si O O O O O Si O O O O O O Si O O O O O O O Si O O Si O O O O O Hf O O Hf O O O O O Hf Hf Hf O Hf O O O O Hf O O O Hf O O Hf Hf O O O O O O O Hf O O O Hf Hf Hf O O O O O O O O Hf O O O Hf Hf Hf O Hf O Hf O O Hf O O O O Hf Hf Hf O O Ti Ti O O O O O O Ti O O Ti O O O O O O O O Ti O Ti Ti Ti Ti O O Ti O O Ti O O O Ti", "tags": "010111010010110100001001011111000111000000000101000011110111110111111000211212212211112222212211112211211212211121122121221121121222211211221221111111111111111111111111111111111111", "positions_angstrom": [[8.918, 8.432, 8.313], [4.725, 9.548, 12.28], [9.775, 1.052, 7.079], [7.33, 10.214, 10.458], [9.128, 8.861, 11.174], [5.329, 1.409, 11.112], [4.837, 8.443, 7.911], [2.214, 10.221, 11.805], [6.283, 1.078, 8.527], [0.777, 1.049, 6.492], [6.095, 5.433, 13.795], [5.702, 6.305, 5.482], [9.224, 6.49, 15.983], [5.191, 6.663, 9.946], [7.134, 6.383, 6.355], [9.594, 8.608, 12.743], [3.78, 4.45, 5.228], [2.109, 9.531, 5.367], [1.842, 8.138, 6.208], [5.511, 2.351, 7.881], [3.869, 4.208, 16.317], [2.535, 3.349, 7.181], [4.111, 5.93, 5.878], [8.092, 3.748, 10.386], [6.579, 3.515, 7.658], [7.741, 2.172, 18.87], [0.351, 1.73, 9.818], [1.812, 2.698, 11.86], [7.399, 0.849, 17.988], [9.044, 7.828, 9.834], [4.159, 5.885, 7.502], [8.142, 3.76, 7.38], [2.794, 3.078, 8.75], [5.027, 0.574, 16.026], [1.409, 3.935, 10.946], [8.937, 7.916, 15.332], [8.94, 2.442, 6.78], [2.239, 0.499, 6.065], [9.228, 8.556, 6.722], [8.087, 7.658, 5.953], [5.133, 6.892, 8.345], [8.111, 5.044, 6.355], [3.501, 2.99, 5.917], [4.367, 2.756, 8.95], [4.866, 2.257, 6.407], [0.136, 3.337, 10.096], [2.849, 6.98, 5.559], [6.676, 4.533, 10.474], [3.508, 9.333, 8.24], [3.264, 0.193, 7.346], [6.653, 6.576, 7.897], [2.259, 8.384, 7.777], [7.839, 6.872, 10.303], [7.455, 4.576, 14.134], [1.314, 5.29, 11.838], [3.459, 9.322, 11.288], [0.204, 7.961, 6.265], [2.454, 4.312, 9.744], [7.797, 2.125, 10.429], [6.237, 6.267, 12.382], [2.923, 7.782, 11.171], [1.335, 9.647, 18.564], [8.663, 4.085, 8.891], [6.547, 1.068, 10.114], [3.692, 9.786, 9.756], [10.528, 7.146, 9.99], [6.474, 6.108, 10.804], [1.884, 1.778, 9.226], [7.689, 8.712, 15.888], [9.102, 10.183, 6.47], [2.8, 1.732, 5.134], [9.939, 0.973, 8.699], [11.077, 8.195, 24.279], [3.046, 2.767, 18.748], [5.557, 5.346, 21.125], [7.576, 2.947, 24.282], [4.27, 5.026, 19.014], [2.329, 4.24, 24.653], [4.076, 1.472, 22.892], [2.112, 6.52, 18.458], [11.075, 9.446, 22.696], [4.077, 2.946, 24.28], [4.004, 3.015, 14.813], [8.417, 6.807, 19.576], [9.186, 0.252, 21.095], [2.727, 4.554, 17.85], [9.327, 1.801, 24.706], [4.076, 6.722, 22.894], [7.578, 6.722, 22.893], [9.325, 9.49, 24.654], [9.327, 5.609, 23.181], [5.83, 10.38, 21.06], [11.077, 6.724, 22.89], [2.325, 1.799, 24.704], [5.923, 7.826, 16.396], [3.779, 10.18, 18.819], [10.07, 6.546, 18.468], [0.899, 3.351, 20.783], [4.077, 8.196, 24.281], [5.826, 1.8, 24.705], [2.403, 8.773, 16.52], [9.186, 3.827, 17.032], [11.076, 1.473, 22.893], [0.718, 1.56, 16.846], [1.423, 7.97, 20.407], [5.827, 7.05, 24.706], [2.342, 0.982, 18.111], [7.576, 9.445, 22.697], [11.076, 4.197, 22.699], [9.305, 8.564, 20.132], [5.438, 6.634, 19.446], [10.098, 0.698, 15.428], [7.578, 8.194, 24.28], [0.72, 1.429, 19.513], [9.682, 5.854, 20.927], [5.822, 4.24, 24.654], [9.323, 4.242, 24.656], [1.272, 5.078, 16.316], [7.577, 1.472, 22.894], [9.393, 3.043, 20.425], [9.329, 7.049, 24.706], [5.826, 0.359, 23.181], [2.174, 3.537, 14.242], [2.565, 2.61, 21.304], [4.076, 4.196, 22.696], [4.127, 3.728, 20.653], [7.426, 3.529, 20.607], [2.325, 0.36, 23.178], [3.627, 1.425, 13.247], [5.826, 5.61, 23.181], [5.826, 9.49, 24.654], [9.325, 0.361, 23.181], [7.576, 4.195, 22.698], [9.576, 2.205, 14.274], [10.976, 9.851, 20.446], [2.324, 9.49, 24.652], [4.03, 8.011, 20.155], [1.371, 0.148, 14.414], [4.077, 9.444, 22.696], [11.077, 2.946, 24.282], [9.762, 2.431, 18.361], [2.326, 5.61, 23.181], [2.325, 7.049, 24.706], [10.356, 1.002, 11.188], [8.987, 3.832, 13.605], [7.678, 9.545, 20.657], [8.874, 4.025, 11.777], [10.276, 5.0, 14.023], [3.574, 1.275, 16.323], [10.276, 8.908, 15.495], [5.028, 9.514, 15.715], [5.823, 6.497, 14.971], [2.771, 8.269, 18.508], [0.709, 4.105, 18.752], [2.062, 6.977, 14.442], [1.294, 7.037, 11.304], [6.039, 1.023, 17.188], [0.603, 8.057, 12.626], [9.43, 10.124, 13.258], [6.899, 7.078, 18.02], [5.528, 1.44, 14.7], [7.374, 10.039, 18.893], [6.871, 7.815, 20.504], [7.385, 5.076, 19.453], [8.593, 0.387, 11.675], [5.692, 2.612, 20.647], [1.491, 5.183, 14.488], [4.131, 9.775, 20.654], [10.094, 5.33, 17.08], [5.403, 0.698, 12.818], [8.759, 7.64, 13.7], [2.055, 5.189, 20.894], [1.656, 8.68, 15.016], [2.402, 10.436, 21.081], [4.945, 4.307, 13.667], [1.919, 1.148, 12.851], [4.396, 7.544, 17.74], [7.258, 0.89, 12.796], [8.763, 0.876, 17.039], [0.874, 6.366, 20.007]]}, "run_times": ["melt and quench of 2 cells with the learned potential PET-MAD, 64 runs (180 atoms): 2,387 to 5,662 s each on 4 vCPUs (AMD EPYC, Intel Xeon).", "r²SCAN relaxation, 128 runs (180 atoms): 97 to 650 s each on 16 vCPUs (AMD EPYC, Intel Xeon).", "HSE06 single point, 4 runs (180 atoms): 464 to 600 s each on 16 vCPUs (AMD EPYC)."]}